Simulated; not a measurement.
{"formula": "Y6Ni2Ag", "space_group": "Immm", "property": "Bader charges", "method": {"name": "r²SCAN, with Bader's analysis of the density", "program": "our DFT code", "known_error": "In our tests on over 100 crystals, our DFT code's and VASP's mean charges of an element differed by 0.01 e in the median, and by about 0.3 e at most, in perchlorates, where our DFT code's match a calculation with all the electrons."}, "notes": ["Sites are numbered by element in the order of the structure's list, and are given only where an element's atoms differ by 0.05 e or more.", "A Bader charge is not an oxidation state: in a salt it's usually smaller, and in an alloy it also counts how the atoms share the space.", "Our own script averages the atoms' charges, and gives any maximum of the density on a bond between two like atoms of a non-metal or metalloid to those atoms.", "Electrons between the atoms, as in an electride, count as an atom's unless the density has a maximum there."], "values": {"mean_charges_e": {"Y": 1.07, "Ni": -2.0, "Ag": -2.39}, "charges_of_unlike_sites_e": {"Y1": 0.78, "Y2": 1.2, "Y3": 1.21, "Ag1": -2.51, "Ag2": -2.27}, "mean_basin_volumes_Å3": {"Y": 21.8, "Ni": 26.9, "Ag": 39.5}}, "structure": {"cell": {"a": 9.413, "b": 9.637, "c": 9.884}, "sites": [["Y", "8l", 0, 0.3065, 0.2375], ["Y", "8m", 0.1906, 0, 0.1733], ["Y", "8n", 0.2825, 0.3204, 0], ["Ni", "4g", 0, 0.1514, 0], ["Ni", "4i", 0, 0, 0.3828], ["Ag", "2b", 0, 0.5, 0.5], ["Ag", "2d", 0.5, 0, 0.5]], "relaxed_in": "r²SCAN", "starting_structure": "a calculated one from the Alexandria database"}, "ground_state": {"method": "r²SCAN", "program": "our DFT code", "energy_above_hull_meV_per_atom": 13, "magnetic_order": "none"}, "run_times": {"this_property": ["Our DFT code, r²SCAN single point with Bader charges (18 atoms, 6×6×6 k-mesh): 17 s on 16 vCPUs (AMD EPYC)."]}}